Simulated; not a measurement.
{"formula": "Cu2SiTe3", "space_group": "Cc", "property": "point defect", "of": {"defect": "interstitial Te"}, "method": {"name": "r²SCAN+rVV10 supercell at one k-point, searched from several starting structures in PBEsol, corrected for its size, and set against HSE06's band edges", "program": "VASP 6.6.1, with our DFT code for the band edges and the permittivity, and pydefect 0.10.1 for the correction"}, "notes": ["Charges from 0 to −2 were calculated, in a supercell of 48 atoms whose images lie 11.0 Å apart. There, at one mean-value k-point, away from Γ, VASP relaxed nine defect structures with PBEsol, and then, with r²SCAN+rVV10, the best at each charge that the defect held. A relaxation stops, often at its first step in the second functional, once it is predicted to gain under 4 meV more in the first or 8 meV in the second, and that gain is counted. One that runs out of steps may have up to 50 meV left. The size correction (after Kumagai and Oba) uses a static permittivity of 11.8 to 14.0 by axis, from our DFT code's perturbation theory with r²SCAN. That functional gives this crystal a direct gap of only 0.52 eV, so the permittivity is a rough one, from a coarse k-mesh that avoids the points of high symmetry.", "Only its likeliest places were calculated, so a lower one may have been missed. Only the nearest neighbours are listed, so longer bonds may be left out.", "The remaining notes are on the crystal's structure and ground state.", "The ground state's two gaps alone don't show whether spin–orbit coupling has inverted the bands.", "r²SCAN+rVV10 puts Cu's and Ag's filled d levels too high, so such a compound's gap is typically 0.6 to 1.1 eV too narrow, and can close.", "With spin–orbit coupling a gap in r²SCAN+rVV10 is usually too narrow, unless the bands are inverted, so it needn't be nearer the real one than the gap without."], "caution": "The crystal's structure or ground state is in some doubt; see the notes after the results.", "values": {"host_band_gap_eV": 0.87, "stable_charges": [0, -2], "further_charges_may_be_stable": true, "transition_levels": [{"charges": "0/-2", "above_valence_band_eV": 0.76, "below_conduction_band_eV": 0.11}], "formation_energy_with_fermi_level_at_valence_band_top_eV": {"0": 2.6, "-2": 4.12}, "formation_energy_with_fermi_level_in_mid_gap_eV": 2.6, "growth_for_these_energies": {"favours_the_defect": "most", "chemical_potentials_from_elements_at_0_K_eV": {"Te": -0.15}, "in_equilibrium_with": ["the phases into which the crystal would decompose, in its place", "solid Cu₄Si from our own calculations", "solid Si₂Te₃ from our own calculations", "solid Cu₃SiTe₄ from Alexandria"]}}, "structure": {"cell": {"a": 7.191, "b": 12.532, "c": 7.208, "beta": 108.97}, "sites": [["Cu", "4a", 0, 0.0851, 0], ["Cu", "4a", 0.0127, 0.2534, 0.5045], ["Si", "4a", 0.0219, 0.415, 0.0201], ["Te", "4a", 0.3799, 0.084, 0.1345], ["Te", "4a", 0.3858, 0.2481, 0.6329], ["Te", "4a", 0.391, 0.4151, 0.1265]], "relaxed_in": "r²SCAN+rVV10", "starting_structure": "a calculated one from the Materials Project"}, "ground_state": {"method": "r²SCAN+rVV10", "program": "our DFT code", "energy_above_hull_meV_per_atom": 21, "magnetic_order": "none"}, "notes_on_the_results": {"notes": ["Aligned by the mean electrostatic potential, HSE06's valence-band top lies 0.38 eV below r²SCAN+rVV10's, and its conduction-band bottom 0.09 eV above r²SCAN+rVV10's, whose gap is 0.41 eV with the supercell's settings. These values leave out spin–orbit coupling, which narrows the ground state's gap by 0.15 eV. Unless it is said below, a deep level stays put while those edges move, so its depth changes by that edge's shift.", "The level (0/−2) takes more than one electron at once, and there the charge −1 lies at most 0.11 eV higher (which is what a free electron adds to the charge of 0), so the size of any negative U isn't known.", "At a charge of −2, it has 1 Si at 2.48 Å and 2 Cu at 2.58 Å, and one Te atom has moved 1.5 Å away from it. At a charge of 0, it has 1 Si at 2.48 Å, 1 Te at 2.70 Å and 2 Cu at 2.81 to 2.90 Å, and one Te atom has moved 1.1 Å away from it.", "These energies put the crystal 21 meV per atom above its competing phases of other formulas, which is within the functional's error, so it is taken as level with them, which narrows the chemical potentials' range or fixes them. From its element at 0 K, whatever else that would form, it costs 0.15 eV less.", "At a charge of −2 at least one starting structure didn't settle, or rearranged the whole cell, and is left out. No run was made at a positive charge, since the search stops where PBEsol shows no level of the defect's own for more holes, so such a state isn't ruled out. That near the conduction-band bottom, and at so high a charge, (0/−2) may not lie in the gap at all, given the error of the correction for the cell's size.", "The remaining notes are on the crystal's structure and ground state.", "Only estimates put some other structures of this formula higher, so one may still be lower. They rest on stored DFT results in our DFT code's r²SCAN, shifted by a fit to the scale of our DFT code's r²SCAN+rVV10. Only the shift depends on structures that a learned potential relaxed."], "on_the_method": {"known_error": "This sort of defect wasn't checked systematically, but donors' levels deeper than 0.1 eV were 0.4 eV from measured ones on average, and anion vacancies' 0.6 eV; formation energies were 0.5 eV off for Schottky and Frenkel pairs, nearly all in halides, and a like calculation of neutral oxygen vacancies was 0.8 eV off."}}, "run_times": {"this_property": ["Our DFT code, r²SCAN single point (12 atoms, 36 k-points): 15 s on 4 vCPUs (Intel Xeon 6975P-C).", "Our DFT code, r²SCAN single point (12 atoms, 135 k-points): 18 s on 16 vCPUs (AMD EPYC).", "Our DFT code, r²SCAN single point with band energies (12 atoms, 80 k-points, bands at 146 k-points): 3 s on one H100 GPU.", "Our DFT code, r²SCAN single point with band energies (12 atoms, 80 k-points, bands at 37 k-points): 42 s on 4 vCPUs (Intel Xeon Platinum 8488C).", "Our DFT code, r²SCAN single point with band energies (12 atoms, 80 k-points, bands at 15 k-points): 9 s on 16 vCPUs (AMD EPYC).", "Our DFT code, HSE06 single point with band energies (12 atoms, 60 k-points, bands at 4 k-points): 4.3 min on 16 vCPUs (AMD EPYC).", "Our DFT code, HSE06 single point (12 atoms, 60 k-points): 3.3 min on 16 vCPUs (AMD EPYC).", "Our DFT code, r²SCAN single point with band energies (12 atoms, 4×4×4 k-mesh, bands at 4 k-points): 17 s on 4 vCPUs (Intel Xeon 6975P-C).", "Our DFT code, r²SCAN DFPT permittivity and Born charges with their ground state (12 atoms, 3×3×3 k-mesh): 14 min on 4 vCPUs (Intel Xeon 6975P-C).", "Our DFT code, r²SCAN DFPT Γ-point phonons with their ground state (12 atoms, 3×3×3 k-mesh): 40 min on 16 vCPUs (Intel Xeon).", "pydefect, finite-size charge corrections, 5 runs: 2 s each on 4 vCPUs, summing to 10 s.", "Its runs, timed or not, include those on the perfect crystal, and any on an element, but not those behind its hull of competing phases."]}}